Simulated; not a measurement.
{"formula": "LiUF5", "space_group": "I4_1/a", "property": "orbital make-up of the electronic states", "method": {"name": "r²SCAN+U (U = 1 eV on uranium), with Löwdin's projections of the states", "program": "dft", "known_error": "We haven't tested it with a U on an f shell, and without a U another choice of orbitals often changes a share by 10 to 60% of itself, and typically moves a centre by 0.1 eV, or by 0.3 for an early metal's d and 0.7 for a metal's p."}, "notes": ["The DFT code projects the states on free atoms' orbitals, made orthogonal by Löwdin's method, and our own script averages over energy, so counts and shares are approximate.", "A shell's centre is the mean energy of the middle 80% of its filled states, over all its element's atoms, and its marks are the means around their 10% and 90% points. Its count includes its share of the bonds, so a formally empty shell has one too.", "What a shell has below the lowest energy that is counted, as in the 2s bands of N, O and F, is left out, so its count can be short.", "Energies are from the valence-band top, and states are counted down to −12 eV. A shell may have gaps between its marks, so its centre is a mean and needn't be a level. Weight in a distant band can pull a mark far out, and the centre too.", "The U lowers the filled states of the shell that it acts on and raises the empty ones, so these figures depend on its size.", "In reality the 5f states of U are much changed by spin–orbit coupling and by correlation, which are left out, so their figures are only a rough guide.", "The shares of the highest filled and the lowest empty state are means over any states that are degenerate with them. Those within 0.3 eV can differ, since a flatter band nearby can outweigh that state.", "The rest of the states lies in shells that aren't named, such as most elements' outer s, or in no orbital, as between the atoms. Most metals' empty p shells aren't projected on, so their neighbours' counts and shares take in part of that weight.", "The d shell of U is wide enough to take in part of the neighbours' states, so its weight in the filled states can be too high.", "The remaining notes are on the crystal's structure and ground state.", "The ground state's moments on uranium are the spins alone, without the orbital moments that spin–orbit coupling brings. The real moments on uranium, and their order, may be quite different, or they may vanish.", "In our tests on UO₂, CeO₂ and CeF₃, the gap in r²SCAN+U was about 1 to 3 eV too narrow (against the measured gaps in Chen and Kaltsoyannis, J. Phys. Chem. C 126, 11426, 2022; Lukens et al., Chemical Science, 2023; and Itoh et al., Journal of Luminescence, 2009).", "r²SCAN+U can choose the wrong magnetic order, or give one to a crystal that really has none."], "caution": "The crystal's structure or ground state is in some doubt; see the notes after the results.", "values": {"filled_shells": {"U 6d": {"electrons_per_atom": 1.1, "centre_eV": -5.7, "lower_mark_eV": -6.4, "upper_mark_eV": -4.4}, "U 5f": {"electrons_per_atom": 2.5, "centre_eV": -1.1, "lower_mark_eV": -5.0, "upper_mark_eV": -0.1}, "F 2p": {"electrons_per_atom": 5.5, "centre_eV": -4.54, "lower_mark_eV": -6.0, "upper_mark_eV": -3.5}}, "shares_within_0.3_eV_of_the_valence_band_top_percent": {"U 5f": 92, "F 2p": 7, "the rest": 1}, "shares_within_0.3_eV_of_the_conduction_band_bottom_percent": {"U 5f": 93, "F 2p": 4, "U 6d": 1, "the rest": 1}, "shares_of_the_highest_filled_state_percent": {"U 5f": 89, "F 2p": 10, "the rest": 2}, "shares_of_the_lowest_empty_state_percent": {"U 5f": 95, "F 2p": 3, "U 6d": 2, "the rest": 1}, "other_spins_edge_below_the_valence_band_top_eV": 3.26, "other_spins_edge_above_the_conduction_band_bottom_eV": 1.09, "top_and_bottom_have_opposite_spins": false}, "structure": {"origin_choice": 2, "cell": {"a": 14.866, "c": 6.511}, "sites": [["Li", "16f", 0.0634, 0.1687, 0.2732], ["U", "16f", 0.0608, 0.0562, 0.7492], ["F", "16f", 0.0364, 0.0527, 0.3731], ["F", "16f", 0.0495, 0.1705, 0.9806], ["F", "16f", 0.066, 0.3568, 0.6742], ["F", "16f", 0.0721, 0.4559, 0.9961], ["F", "16f", 0.1565, 0.4541, 0.3854]], "relaxed_in": "r²SCAN+U (U = 1 eV on uranium)", "starting_structure": "a measured one from the Crystallography Open Database"}, "ground_state": {"method": "r²SCAN+U", "program": "dft", "energy_above_hull_meV_per_atom": 0, "magnetic_order": "ferromagnetic", "kind_of_order_is_decided_in_this_method": false}, "notes_on_the_results": {"notes": ["The remaining notes are on the crystal's structure and ground state.", "The magnetic order is undecided, since the lowest states are too close to rank with confidence.", "The electrons with a U may settle in several states, and this is the lowest that a search found in this cell."]}, "run_times": {"this_property": ["r²SCAN+U single point with density of states (56 atoms, 5×5×5 k-mesh, 10×10×10 k-mesh for the density of states, spin-polarised): 14 min on 16 vCPUs (AMD EPYC)."]}}